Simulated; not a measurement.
{"material": "β-Al₀.₇₅Ga₁.₂₅O₃/β-Al₀.₅Ga₁.₅O₃ on β-Ga₂O₃(010)", "family": "junctions of β-Ga₂O₃'s alloys", "design": {"substrate": "beta-Ga2O3", "face": "010", "first": "beta-Al0.75Ga1.25O3", "second": "beta-Al0.5Ga1.5O3"}, "junction": "β-Al₀.₇₅Ga₁.₂₅O₃/β-Al₀.₅Ga₁.₅O₃ on β-Ga₂O₃(010)", "structure": "β-gallia", "substrate": "β-Ga₂O₃", "face": "(010)", "method": {"program": "dft", "version": "0.2.0 for most permittivities and relaxations of superlattices", "settings": "PAW at 520 eV. Each layer is relaxed in r²SCAN as a strained bulk crystal. Its band edges are those of a dielectric-dependent hybrid, which is PBE0 with its share of exact exchange set once to the inverse of the layer's electronic permittivity in r²SCAN. r²SCAN adds the shifts from a finer k-mesh and from spin–orbit coupling. The potentials at the atoms of an r²SCAN superlattice line up the two layers, whose middles are held while the interfaces relax, and the barriers are the mean of its two interfaces'."}, "check_against_measurements": {"summary": "The barrier for electrons was compared with 10 measured junctions of β-(Al,Ga)₂O₃ on β-Ga₂O₃ (Bhuiyan et al., 2020, 2021 and 2023; Wakabayashi et al., 2018), each a valence offset from photoemission plus measured gaps, with up to 52% Al, which was rounded to eighths. Its mean error was 0.07 eV in a value and 0.12 eV in a change between two junctions, but nine of the ten come from one laboratory and are uncertain by 0.15 to 0.2 eV, and four are on (100), which isn't offered here since its calculated value depends by up to 0.2 eV on where the alloy's cell is cut. The barrier for holes, on which the type of alignment rests, failed its check, and the face's effect, alloys with In or more Al, other substrates and the gaps are unchecked.", "properties": {"barrier for electrons": {"bar": "met", "least_change_taken_as_resolved": "0.2 eV"}}, "failed": {"barrier for holes": "an error in a change of 0.133 eV, against a bar of 0.06 and 0.125 for predicting no change"}}, "warnings": "An alloy is one small ordered cell, the interfaces are undoped, and the atoms don't vibrate. Whether a layer could be grown, or would relax its strain, separate or take another structure, is untested.", "definitions": "The barrier for electrons is the second layer's conduction edge less the first's, and that for holes is the first's valence edge less the second's. Of the four methods, the last is the result, and the only one that the check against measurements speaks of. The substrate only sets the lattice in the plane. Strain is positive under tension, against a lattice that in an alloy is interpolated linearly between calculated ones.", "barriers_from_the_first_layer_into_the_second_eV": {"r²SCAN": {"electrons": -0.255, "holes": 0.028}, "HSE06": {"electrons": -0.246, "holes": 0.001}, "dielectric-dependent hybrid": {"electrons": -0.28, "holes": -0.062}, "that hybrid with spin–orbit coupling": {"electrons": -0.279, "holes": -0.062}}, "calculated_alignment": "between straddling and staggered, as one barrier is under 0.1 eV", "layers": [{"material": "β-Al₀.₇₅Ga₁.₂₅O₃", "is_an_ordered_model_of_an_alloy": true, "strains_along_the_cell_vectors_in_the_plane_percent": [1.24, 1.39], "principal_strains_in_the_plane_percent": [1.22, 1.45], "strain_along_the_growth_percent": -1.25, "mean_bonds_A": {"Al–O": 1.943, "Ga–O": 1.996, "Ga–O in tetrahedra": 1.851}, "electronic_permittivity_r2scan": 3.47, "share_of_exact_exchange": 0.288, "orbitals_of_the_edges_r2scan": {"valence": {"O 2p": 0.985, "Ga 4p": 0.005}, "conduction": {"O 2s": 0.302, "O 2p": 0.054, "Al 3s": 0.13, "Ga 4s": 0.495, "Ga 4p": 0.018}}, "gap_eV": {"r²SCAN": 3.505, "HSE06": 4.651, "dielectric-dependent hybrid": 5.781, "that hybrid with spin–orbit coupling": 5.781}, "structure_before_relaxing_A": {"symbols": ["O", "O", "O", "O", "O", "O", "O", "O", "O", "O", "O", "O", "Al", "Al", "Al", "Ga", "Ga", "Ga", "Ga", "Ga"], "cell": [[5.809, 0.0, 0.0], [-2.925066, 11.899769, 0.0], [0.0, 0.0, 2.967325]], "positions": [[0.156354, 1.963462, 0.0], [2.764431, 2.05866, 0.0], [0.04208, 5.902285, 0.0], [2.841854, 5.997484, 0.0], [0.119503, 9.841109, 0.0], [2.72758, 9.936307, 0.0], [4.304387, 0.047599, 1.483662], [1.582036, 3.891225, 1.483662], [4.190113, 3.986423, 1.483662], [-1.306179, 7.913346, 1.483662], [1.301898, 8.008545, 1.483662], [-1.420453, 11.85217, 1.483662], [2.990452, 4.045922, 0.0], [-0.106518, 7.853848, 0.0], [1.356015, 1.903963, 1.483662], [1.527919, 9.995806, 1.483662], [4.354899, 1.070979, 0.0], [-1.470965, 10.82879, 0.0], [-0.008432, 4.878905, 1.483662], [2.892366, 7.020864, 1.483662]]}, "structure_after_relaxing_A": {"symbols": ["O", "O", "O", "O", "O", "O", "O", "O", "O", "O", "O", "O", "Al", "Al", "Al", "Ga", "Ga", "Ga", "Ga", "Ga"], "cell": [[5.809, 0.0, 0.0], [-2.925066, 11.899769, 0.0], [0.0, 0.0, 2.95376]], "positions": [[0.21836, 1.962715, 0.0], [2.754704, 2.111545, -0.0], [0.033759, 5.935364, -0.0], [2.833933, 5.91884, 0.0], [0.085036, 9.783703, 0.0], [2.744145, 9.946777, -0.0], [4.305986, 0.058262, 1.47688], [1.589529, 3.864084, 1.47688], [4.138182, 4.002829, 1.47688], [-1.268801, 7.844284, 1.47688], [1.271935, 7.977441, 1.47688], [-1.406892, 11.941722, 1.47688], [2.953981, 4.054633, -0.0], [-0.094406, 7.811038, 0.0], [1.396392, 1.922382, 1.47688], [1.501408, 10.006443, 1.47688], [4.375224, 1.144055, -0.0], [-1.46109, 10.853336, -0.0], [-0.026263, 4.848927, 1.47688], [2.89422, 7.009311, 1.47688]]}}, {"material": "β-Al₀.₅Ga₁.₅O₃", "is_an_ordered_model_of_an_alloy": true, "strains_along_the_cell_vectors_in_the_plane_percent": [0.83, 0.92], "principal_strains_in_the_plane_percent": [0.82, 0.96], "strain_along_the_growth_percent": -0.83, "mean_bonds_A": {"Al–O": 1.945, "Ga–O": 1.995, "Ga–O in tetrahedra": 1.848}, "electronic_permittivity_r2scan": 3.57, "share_of_exact_exchange": 0.28, "orbitals_of_the_edges_r2scan": {"valence": {"O 2p": 0.983, "Ga 4p": 0.006, "Ga 3d": 0.006}, "conduction": {"O 2s": 0.303, "O 2p": 0.046, "Al 3s": 0.075, "Ga 4s": 0.559, "Ga 4p": 0.016}}, "gap_eV": {"r²SCAN": 3.278, "HSE06": 4.406, "dielectric-dependent hybrid": 5.439, "that hybrid with spin–orbit coupling": 5.44}, "structure_before_relaxing_A": {"symbols": ["O", "O", "O", "O", "O", "O", "O", "O", "O", "O", "O", "O", "Al", "Al", "Ga", "Ga", "Ga", "Ga", "Ga", "Ga"], "cell": [[5.809, 0.0, 0.0], [-2.925066, 11.899769, 0.0], [0.0, 0.0, 2.991042]], "positions": [[0.156354, 1.963462, 0.0], [2.764431, 2.05866, 0.0], [0.04208, 5.902285, 0.0], [2.841854, 5.997484, 0.0], [0.119503, 9.841109, 0.0], [2.72758, 9.936307, 0.0], [4.304387, 0.047599, 1.495521], [1.582036, 3.891225, 1.495521], [4.190113, 3.986423, 1.495521], [-1.306179, 7.913346, 1.495521], [1.301898, 8.008545, 1.495521], [-1.420453, 11.85217, 1.495521], [2.990452, 4.045922, 0.0], [-0.106518, 7.853848, 0.0], [1.356015, 1.903963, 1.495521], [1.527919, 9.995806, 1.495521], [4.354899, 1.070979, 0.0], [-1.470965, 10.82879, 0.0], [-0.008432, 4.878905, 1.495521], [2.892366, 7.020864, 1.495521]]}, "structure_after_relaxing_A": {"symbols": ["O", "O", "O", "O", "O", "O", "O", "O", "O", "O", "O", "O", "Al", "Al", "Ga", "Ga", "Ga", "Ga", "Ga", "Ga"], "cell": [[5.809, 0.0, 0.0], [-2.925066, 11.899769, 0.0], [0.0, 0.0, 2.982012]], "positions": [[0.155898, 1.981749, 0.0], [2.794061, 2.137197, 0.0], [0.035914, 5.950538, 0.0], [2.84802, 5.949231, 0.0], [0.089873, 9.762572, 0.0], [2.728036, 9.91802, 0.0], [4.297626, 0.031885, 1.491006], [1.61184, 3.928555, 1.491006], [4.146273, 4.044425, 1.491006], [-1.262339, 7.855344, 1.491006], [1.272094, 7.971214, 1.491006], [-1.413692, 11.867884, 1.491006], [2.977465, 4.0897, 0.0], [-0.093531, 7.810069, 0.0], [1.386395, 1.920402, 1.491006], [1.497539, 9.979367, 1.491006], [4.353545, 1.100213, 0.0], [-1.469611, 10.799557, 0.0], [-0.017654, 4.879998, 1.491006], [2.901588, 7.019771, 1.491006]]}}], "superlattice": {"thicknesses_A": {"β-Al₀.₅Ga₁.₅O₃": 10.4, "β-Al₀.₇₅Ga₁.₂₅O₃": 10.3}, "atoms_held": [2, 5, 9, 12, 16, 19, 22, 25, 29, 32, 36, 39, 44, 47, 50, 53, 58, 61, 64, 67, 71, 74, 78, 81, 85, 88, 93, 96, 100, 103, 107, 110, 113, 116, 121, 124, 127, 130, 135, 138], "structure_before_relaxing_A": {"symbols": ["O", "O", "O", "O", "O", "O", "O", "O", "O", "O", "O", "O", "O", "O", "O", "O", "O", "O", "O", "O", "O", "O", "O", "O", "O", "O", "O", "O", "O", "O", "O", "O", "O", "O", "O", "O", "O", "O", "O", "O", "O", "O", "Al", "Al", "Al", "Al", "Al", "Al", "Al", "Ga", "Ga", "Ga", "Ga", "Ga", "Ga", "Ga", "Ga", "Ga", "Ga", "Ga", "Ga", "Ga", "Ga", "Ga", "Ga", "Ga", "Ga", "Ga", "Ga", "Ga", "O", "O", "O", "O", "O", "O", "O", "O", "O", "O", "O", "O", "O", "O", "O", "O", "O", "O", "O", "O", "O", "O", "O", "O", "O", "O", "O", "O", "O", "O", "O", "O", "O", "O", "O", "O", "O", "O", "O", "O", "O", "O", "Al", "Al", "Al", "Al", "Al", "Al", "Al", "Al", "Al", "Al", "Al", "Ga", "Ga", "Ga", "Ga", "Ga", "Ga", "Ga", "Ga", "Ga", "Ga", "Ga", "Ga", "Ga", "Ga", "Ga", "Ga", "Ga"], "cell": [[5.809, 0.0, 0.0], [-2.925066, 11.899769, 0.0], [0.0, 0.0, 20.775202]], "positions": [[0.155898, 1.981749, 0.0], [0.155898, 1.981749, 2.982012], [0.155898, 1.981749, 5.964024], [0.155898, 1.981749, 8.946036], [2.794061, 2.137197, 2.982012], [2.794061, 2.137197, 5.964024], [2.794061, 2.137197, 8.946036], [0.035914, 5.950538, 0.0], [0.035914, 5.950538, 2.982012], [0.035914, 5.950538, 5.964024], [0.035914, 5.950538, 8.946036], [2.84802, 5.949231, 2.982012], [2.84802, 5.949231, 5.964024], [2.84802, 5.949231, 8.946036], [0.089873, 9.762572, 0.0], [0.089873, 9.762572, 2.982012], [0.089873, 9.762572, 5.964024], [0.089873, 9.762572, 8.946036], [2.728036, 9.91802, 2.982012], [2.728036, 9.91802, 5.964024], [2.728036, 9.91802, 8.946036], [4.297626, 0.031885, 1.491006], [4.297626, 0.031885, 4.473018], [4.297626, 0.031885, 7.45503], [1.61184, 3.928555, 1.491006], [1.61184, 3.928555, 4.473018], [1.61184, 3.928555, 7.45503], [1.61184, 3.928555, 10.437042], [4.146273, 4.044425, 1.491006], [4.146273, 4.044425, 4.473018], [4.146273, 4.044425, 7.45503], [-1.262339, 7.855344, 1.491006], [-1.262339, 7.855344, 4.473018], [-1.262339, 7.855344, 7.45503], [-1.262339, 7.855344, 10.437042], [1.272094, 7.971214, 1.491006], [1.272094, 7.971214, 4.473018], [1.272094, 7.971214, 7.45503], [-1.413692, 11.867884, 1.491006], [-1.413692, 11.867884, 4.473018], [-1.413692, 11.867884, 7.45503], [-1.413692, 11.867884, 10.437042], [2.977465, 4.0897, 0.0], [2.977465, 4.0897, 2.982012], [2.977465, 4.0897, 5.964024], [2.977465, 4.0897, 8.946036], [-0.093531, 7.810069, 2.982012], [-0.093531, 7.810069, 5.964024], [-0.093531, 7.810069, 8.946036], [1.386395, 1.920402, 1.491006], [1.386395, 1.920402, 4.473018], [1.386395, 1.920402, 7.45503], [1.497539, 9.979367, 1.491006], [1.497539, 9.979367, 4.473018], [1.497539, 9.979367, 7.45503], [1.497539, 9.979367, 10.437042], [4.353545, 1.100213, 0.0], [4.353545, 1.100213, 2.982012], [4.353545, 1.100213, 5.964024], [4.353545, 1.100213, 8.946036], [-1.469611, 10.799557, 2.982012], [-1.469611, 10.799557, 5.964024], [-1.469611, 10.799557, 8.946036], [-0.017654, 4.879998, 1.491006], [-0.017654, 4.879998, 4.473018], [-0.017654, 4.879998, 7.45503], [2.901588, 7.019771, 1.491006], [2.901588, 7.019771, 4.473018], [2.901588, 7.019771, 7.45503], [2.901588, 7.019771, 10.437042], [0.21836, 1.962715, 11.913922], [0.21836, 1.962715, 14.867682], [0.21836, 1.962715, 17.821442], [2.754704, 2.111545, 11.913922], [2.754704, 2.111545, 14.867682], [2.754704, 2.111545, 17.821442], [2.754704, 2.111545, 0.0], [0.033759, 5.935364, 11.913922], [0.033759, 5.935364, 14.867682], [0.033759, 5.935364, 17.821442], [2.833933, 5.91884, 11.913922], [2.833933, 5.91884, 14.867682], [2.833933, 5.91884, 17.821442], [2.833933, 5.91884, 0.0], [0.085036, 9.783703, 11.913922], [0.085036, 9.783703, 14.867682], [0.085036, 9.783703, 17.821442], [2.744145, 9.946777, 11.913922], [2.744145, 9.946777, 14.867682], [2.744145, 9.946777, 17.821442], [2.744145, 9.946777, 0.0], [4.305986, 0.058262, 10.437042], [4.305986, 0.058262, 13.390802], [4.305986, 0.058262, 16.344562], [4.305986, 0.058262, 19.298322], [1.589529, 3.864084, 13.390802], [1.589529, 3.864084, 16.344562], [1.589529, 3.864084, 19.298322], [4.138182, 4.002829, 10.437042], [4.138182, 4.002829, 13.390802], [4.138182, 4.002829, 16.344562], [4.138182, 4.002829, 19.298322], [-1.268801, 7.844284, 13.390802], [-1.268801, 7.844284, 16.344562], [-1.268801, 7.844284, 19.298322], [1.271935, 7.977441, 10.437042], [1.271935, 7.977441, 13.390802], [1.271935, 7.977441, 16.344562], [1.271935, 7.977441, 19.298322], [1.518174, 0.041953, 13.390802], [1.518174, 0.041953, 16.344562], [1.518174, 0.041953, 19.298322], [2.953981, 4.054633, 11.913922], [2.953981, 4.054633, 14.867682], [2.953981, 4.054633, 17.821442], [-0.094406, 7.811038, 11.913922], [-0.094406, 7.811038, 14.867682], [-0.094406, 7.811038, 17.821442], [-0.094406, 7.811038, 0.0], [1.396392, 1.922382, 10.437042], [1.396392, 1.922382, 13.390802], [1.396392, 1.922382, 16.344562], [1.396392, 1.922382, 19.298322], [1.501408, 10.006443, 13.390802], [1.501408, 10.006443, 16.344562], [1.501408, 10.006443, 19.298322], [4.375224, 1.144055, 11.913922], [4.375224, 1.144055, 14.867682], [4.375224, 1.144055, 17.821442], [-1.46109, 10.853336, 11.913922], [-1.46109, 10.853336, 14.867682], [-1.46109, 10.853336, 17.821442], [-1.46109, 10.853336, 0.0], [-0.026263, 4.848927, 10.437042], [-0.026263, 4.848927, 13.390802], [-0.026263, 4.848927, 16.344562], [-0.026263, 4.848927, 19.298322], [2.89422, 7.009311, 13.390802], [2.89422, 7.009311, 16.344562], [2.89422, 7.009311, 19.298322]]}, "structure_after_relaxing_A": {"symbols": ["O", "O", "O", "O", "O", "O", "O", "O", "O", "O", "O", "O", "O", "O", "O", "O", "O", "O", "O", "O", "O", "O", "O", "O", "O", "O", "O", "O", "O", "O", "O", "O", "O", "O", "O", "O", "O", "O", "O", "O", "O", "O", "Al", "Al", "Al", "Al", "Al", "Al", "Al", "Ga", "Ga", "Ga", "Ga", "Ga", "Ga", "Ga", "Ga", "Ga", "Ga", "Ga", "Ga", "Ga", "Ga", "Ga", "Ga", "Ga", "Ga", "Ga", "Ga", "Ga", "O", "O", "O", "O", "O", "O", "O", "O", "O", "O", "O", "O", "O", "O", "O", "O", "O", "O", "O", "O", "O", "O", "O", "O", "O", "O", "O", "O", "O", "O", "O", "O", "O", "O", "O", "O", "O", "O", "O", "O", "O", "O", "Al", "Al", "Al", "Al", "Al", "Al", "Al", "Al", "Al", "Al", "Al", "Ga", "Ga", "Ga", "Ga", "Ga", "Ga", "Ga", "Ga", "Ga", "Ga", "Ga", "Ga", "Ga", "Ga", "Ga", "Ga", "Ga"], "cell": [[5.809, 0.0, 0.0], [-2.925066, 11.899769, 0.0], [0.0, 0.0, 20.775202]], "positions": [[0.18786, 1.969012, -0.054759], [0.155315, 1.986107, 2.977037], [0.155898, 1.981749, 5.964024], [0.190821, 1.96918, 9.004704], [2.7915, 2.136832, 2.981498], [2.794061, 2.137197, 5.964024], [2.777987, 2.125788, 8.987685], [0.035845, 5.943481, 0.007495], [0.036582, 5.949857, 2.982989], [0.035914, 5.950538, 5.964024], [0.037732, 5.943856, 8.943575], [2.847181, 5.944361, 2.98407], [2.84802, 5.949231, 5.964024], [2.839732, 5.935548, 8.941474], [0.08657, 9.773193, 0.006562], [0.089846, 9.764506, 2.982403], [0.089873, 9.762572, 5.964024], [0.088258, 9.773851, 8.944044], [2.726425, 9.920306, 2.982727], [2.728036, 9.91802, 5.964024], [2.736437, 9.934337, 8.944378], [4.303971, 0.04681, 1.48797], [4.297626, 0.031885, 4.473018], [4.305838, 0.045908, 7.462659], [1.608522, 3.920242, 1.491192], [1.61184, 3.928555, 4.473018], [1.60936, 3.920511, 7.456934], [1.591973, 3.872085, 10.432041], [4.146029, 4.026841, 1.492504], [4.146273, 4.044425, 4.473018], [4.146625, 4.030395, 7.45657], [-1.264295, 7.850915, 1.496325], [-1.262339, 7.855344, 4.473018], [-1.262402, 7.850008, 7.453854], [-1.264923, 7.848008, 10.42428], [1.272524, 7.974853, 1.491729], [1.272094, 7.971214, 4.473018], [1.273093, 7.975088, 7.458144], [-1.412632, 11.874973, 1.501047], [-1.413692, 11.867884, 4.473018], [-1.410847, 11.87453, 7.448457], [-1.405109, 11.933162, 10.421744], [2.967518, 4.07242, 0.008207], [2.975595, 4.082682, 2.984235], [2.977465, 4.0897, 5.964024], [2.968416, 4.07261, 8.944094], [-0.093323, 7.811797, 2.983274], [-0.093531, 7.810069, 5.964024], [-0.092965, 7.812102, 8.941505], [1.37778, 1.918966, 1.475384], [1.386395, 1.920402, 4.473018], [1.379192, 1.918837, 7.469685], [1.49872, 9.990992, 1.490968], [1.497539, 9.979367, 4.473018], [1.500374, 9.988717, 7.457852], [1.501961, 9.994605, 10.430719], [4.364398, 1.122083, -0.001285], [4.352409, 1.105095, 2.984582], [4.353545, 1.100213, 5.964024], [4.366312, 1.121348, 8.953136], [-1.470458, 10.799762, 2.983783], [-1.469611, 10.799557, 5.964024], [-1.464337, 10.827504, 8.953062], [-0.021726, 4.874378, 1.49682], [-0.017654, 4.879998, 4.473018], [-0.020515, 4.876638, 7.452237], [2.898563, 7.016217, 1.494851], [2.901588, 7.019771, 4.473018], [2.899559, 7.017619, 7.456497], [2.898319, 7.0129, 10.427145], [0.222056, 1.954505, 11.91686], [0.21836, 1.962715, 14.867682], [0.219369, 1.957593, 17.815139], [2.759284, 2.112008, 11.909575], [2.754704, 2.111545, 14.867682], [2.756637, 2.111625, 17.82063], [2.774283, 2.12308, -0.036791], [0.037031, 5.938291, 11.907238], [0.033759, 5.935364, 14.867682], [0.034623, 5.936706, 17.821965], [2.833336, 5.926274, 11.907509], [2.833933, 5.91884, 14.867682], [2.833235, 5.924311, 17.823799], [2.84027, 5.933751, 0.010604], [0.084895, 9.780963, 11.908989], [0.085036, 9.783703, 14.867682], [0.084536, 9.781138, 17.821786], [2.745293, 9.946124, 11.909042], [2.744145, 9.946777, 14.867682], [2.745391, 9.944072, 17.821876], [2.73618, 9.934449, 0.006503], [4.303036, 0.043454, 10.43442], [4.306399, 0.057413, 13.38989], [4.305986, 0.058262, 16.344562], [4.300846, 0.043273, 19.294171], [1.589858, 3.86412, 13.38681], [1.589529, 3.864084, 16.344562], [1.591437, 3.871297, 19.297126], [4.138366, 4.026684, 10.428728], [4.137491, 4.007971, 13.386705], [4.138182, 4.002829, 16.344562], [4.138464, 4.021862, 19.299852], [-1.266951, 7.842319, 13.387534], [-1.268801, 7.844284, 16.344562], [-1.266395, 7.847133, 19.303912], [1.273949, 7.976996, 10.429067], [1.273168, 7.979092, 13.389278], [1.271935, 7.977441, 16.344562], [1.272688, 7.975979, 19.299834], [1.521006, 0.040199, 13.387757], [1.518174, 0.041953, 16.344562], [1.517994, 0.034934, 19.306342], [2.955965, 4.062522, 11.906218], [2.953981, 4.054633, 14.867682], [2.954685, 4.061607, 17.823704], [-0.093916, 7.811067, 11.908081], [-0.094406, 7.811038, 14.867682], [-0.094536, 7.809689, 17.822454], [-0.093627, 7.811378, 0.009041], [1.402876, 1.92352, 10.447653], [1.397691, 1.922741, 13.393336], [1.396392, 1.922382, 16.344562], [1.402194, 1.9251, 19.282463], [1.502927, 10.00414, 13.388268], [1.501408, 10.006443, 16.344562], [1.500856, 9.995319, 19.298568], [4.377899, 1.136789, 11.908724], [4.375224, 1.144055, 14.867682], [4.376408, 1.139886, 17.82338], [-1.459746, 10.85331, 11.908591], [-1.46109, 10.853336, 14.867682], [-1.460543, 10.852298, 17.822289], [-1.465089, 10.828514, -0.002279], [-0.020633, 4.857729, 10.423847], [-0.025242, 4.852776, 13.386153], [-0.026263, 4.848927, 16.344562], [-0.021391, 4.85571, 19.304321], [2.89473, 7.009736, 13.389103], [2.89422, 7.009311, 16.344562], [2.897037, 7.013188, 19.302205]]}}, "run_times": ["r²SCAN relaxation of a strained layer in the DFT code, 2 runs (20 atoms): 41 to 44 s each on 16 vCPUs (AMD EPYC).", "r²SCAN bands and permittivity of a strained layer in the DFT code, 2 runs (20 atoms): 255 to 293 s each on 16 vCPUs (AMD EPYC).", "r²SCAN, HSE06, dielectric-dependent hybrid and spin–orbit levels of a strained layer in the DFT code, 2 runs (20 atoms): 68 to 111 s each on 16 vCPUs (AMD EPYC, Intel Xeon).", "r²SCAN relaxation of the superlattice (140 atoms): 84 s on 16 vCPUs (AMD EPYC)."]}